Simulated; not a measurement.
{"formula": "NbV2Ir3", "space_group": "P4/mmm", "property": "electric field gradients and quadrupole couplings", "method": {"name": "r²SCAN", "program": "dft", "known_error": "These runs use the DFT code's usual PAW data, as the ground state did."}, "notes": ["The gradients are for atoms at rest. Vzz is the tensor's principal value of largest size. A coupling is the size of eQVzz/h, for the isotope's tabulated quadrupole moment Q (Stone, IAEA, INDC(NDS)-0833, 2021). A site's number counts its element's sites in the structure's order.", "Spin–orbit coupling is left out, which can move the gradients at and beside Ir. In our tests it moved some heavy elements' by next to nothing, and Bi's in Bi₂Se₃ by over half.", "The gradients are those of the magnetic state, whose order, uneven filling of the orbitals or slight distortion can give a site a gradient or an asymmetry that the structure's symmetry forbids. Where it makes a site's atoms differ, the largest is given. An NQR line leaves out the hyperfine field of that order, which would split it.", "The remaining notes are on the crystal's structure and ground state.", "r²SCAN can give a metal moments that are too large, or that the real one lacks, and can choose the wrong order."], "caution": "Some of these results are doubtful; see the notes after them.", "values": {"sites": {"Nb": {"Vzz_1e21_V_per_m2": -2.27, "asymmetry": 0.0, "isotope": "93Nb", "quadrupole_coupling_size_MHz": 17.5, "highest_NQR_line_MHz": 2.92}, "V": {"Vzz_1e21_V_per_m2": 1.02, "asymmetry": 0.0, "isotope": "51V", "quadrupole_coupling_size_MHz": 1.28, "highest_NQR_line_MHz": 0.274}, "Ir1": {"Vzz_1e21_V_per_m2": 12.9, "asymmetry": 0.0, "Vzz_axis": "along c", "isotope": "191Ir", "quadrupole_coupling_size_MHz": 255, "highest_NQR_line_MHz": 128}, "Ir2": {"Vzz_1e21_V_per_m2": 5.19, "asymmetry": 0.0, "Vzz_axis": "along c", "isotope": "191Ir", "quadrupole_coupling_size_MHz": 102, "highest_NQR_line_MHz": 51.2}}}, "structure": {"cell": {"a": 2.801, "c": 11.051}, "sites": [["Nb", "1a", 0, 0, 0], ["V", "2g", 0, 0, 0.3379], ["Ir", "1d", 0.5, 0.5, 0.5], ["Ir", "2h", 0.5, 0.5, 0.1846]], "relaxed_in": "r²SCAN", "starting_structure": "a calculated one from the Alexandria database"}, "ground_state": {"method": "r²SCAN", "program": "dft", "energy_above_hull_meV_per_atom": 43, "magnetic_order": "ferromagnetic", "kind_of_order_is_decided_in_this_method": false}, "notes_on_the_results": {"notes": ["At Ir2, a coarser mesh of k-points changes the gradient by 6%.", "By Löwdin's projections in the DFT code, Ir1's d orbitals hold 7.96 electrons, and dxy + dx²−y² − (dxz + dyz)/2 − dz² is −0.04, with z along the axis of Vzz; Ir2's d orbitals hold 7.92 electrons, and dxy + dx²−y² − (dxz + dyz)/2 − dz² is −0.02, with z along the axis of Vzz. These counts move charge from anions to cations, so they compare only between sites with like neighbours, and to about 0.03 electron. A positive imbalance makes Vzz more positive, but uneven p orbitals, which aren't counted, often outweigh it.", "The gradient at Ir1 and Ir2 is less sure than the known error says.", "At Nb and V, a coarser mesh of k-points may change the gradient by up to a quarter, or by 0.04 × 10²¹ V/m² where it is small.", "The remaining notes are on the crystal's structure and ground state.", "The magnetic order is undecided, since the lowest states are too close to rank with confidence."]}, "run_times": {"this_property": ["r²SCAN single point with electric field gradients (6 atoms, 4,410 k-points, spin-polarised): 3.8 min on 4 vCPUs (Intel Xeon).", "r²SCAN single point with electric field gradients on a coarser k-mesh as a check (6 atoms, 2,048 k-points, spin-polarised): 51 s on 4 vCPUs (Intel Xeon).", "r²SCAN single point (6 atoms, 1,600 k-points, spin-polarised): 2.5 min on 4 vCPUs (AMD EPYC).", "Together these used 29 vCPU-minutes."]}}